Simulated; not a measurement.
{"formula": "Sc2Se3", "space_group": "Fddd", "property": "point defect", "of": {"defect": "O on Se's site", "site": ["Se", "16e", 0.3704, 0.125, 0.125]}, "method": {"name": "DD-RSH-CAM supercell at one k-point, with the atoms held where r²SCAN left them after a search in PBEsol, and corrected for its size", "program": "VASP 6.6.1, with our DFT code for the band gap and the permittivities, and pydefect 0.10.1 for the correction", "known_error": "This sort of defect wasn't checked systematically, but donors' levels deeper than 0.1 eV were 0.4 eV from measured ones on average, and anion vacancies' 0.2 eV."}, "notes": ["An electron that might trap itself beside it wasn't sought. Only the nearest neighbours are listed, so longer bonds may be left out."], "structure": {"origin_choice": 2, "cell": {"a": 7.724, "b": 10.88, "c": 23.077}, "sites": [["Sc", "16g", 0.125, 0.125, 0.042], ["Sc", "16g", 0.125, 0.125, 0.3762], ["Se", "16e", 0.3704, 0.125, 0.125], ["Se", "32h", 0.1198, 0.3722, 0.2066]], "relaxed_in": "r²SCAN", "starting_structure": "a calculated one from the Materials Project"}, "values": {"host_band_gap_eV": 1.71, "stable_charges": [0], "transition_levels": []}, "ground_state": {"method": "r²SCAN", "program": "our DFT code", "energy_above_hull_meV_per_atom": 0, "magnetic_order": "none"}, "notes_on_the_results": {"notes": ["Charges from +2 to −2 were calculated, in a supercell of 60 atoms whose images lie 10.9 Å apart. There, at one mean-value k-point, away from Γ, VASP relaxed 16 defect structures with PBEsol, and then, with r²SCAN, the best at each charge that the defect held. A relaxation stops, often at its first step in the second functional, once it is predicted to gain under 4 meV more in the first or 8 meV in the second, and that gain is counted. One that runs out of steps may have up to 50 meV left. The size correction (after Kumagai and Oba) uses a static permittivity of 21 to 22 by axis. Of two sites it is on the one that is lowest at a charge of 0, by 0.12 eV in PBEsol. Its other charges were started only there, and on another site its levels may differ.", "VASP then ran DD-RSH-CAM on one of the defect's structures and on the perfect cell, with the atoms held. Those are the states that were stable in r²SCAN or might become so, and the hybrid hasn't tested any other charge. The valence-band top is the perfect cell's highest level, moved by r²SCAN's step from its k-point to the true top, and the gap of 1.7 eV is DD-RSH-CAM's by our DFT code. DD-RSH-CAM's share of exact exchange falls from 100% at short range to 12% at long range, which is the inverse of the crystal's electronic permittivity, and is half way between at 0.4 Å.", "The defect is neutral at every Fermi level, with no level found in the gap. No positive state was found to be stable in the gap. No negative state was found to be stable in the gap.", "Counting from the valence-band top, the study from r²SCAN's energies, in HSE06's gap of 1.5 eV, has no level in the gap.", "At a charge of 0, it has 3 Sc at 2.04 Å, where Se had 4 Sc at 2.69 to 2.72 Å (of which 1 Sc is now 3.65 Å away), and lies 0.8 Å off the site.", "The remaining notes are on the crystal's structure and ground state.", "At its size, the gap in r²SCAN is typically 20 to 40% too narrow, by our tests, and can be under half the real one."]}, "run_times": {"this_property": ["Our DFT code, r²SCAN DFPT permittivity and Born charges with their ground state (20 atoms, 48 k-points, further k-points of its own for the field's response): 1.9 min on 16 vCPUs (AMD EPYC).", "Our DFT code, RPA@r²SCAN dielectric matrix at one q-point with its ground state (20 atoms, 2 k-points, 2,022 empty bands, 150 eV screening cutoff): 77 s on 16 vCPUs (AMD EPYC).", "Our DFT code, DD-RSH-CAM single point (20 atoms, 32 k-points): 82 min on 32 vCPUs (AMD EPYC).", "Our DFT code, r²SCAN single point (20 atoms, 25 k-points): 17 s on 4 vCPUs (Intel Xeon Platinum 8488C).", "Our DFT code, HSE06 single point (20 atoms, 32 k-points): 48 min on 32 vCPUs (AMD EPYC).", "Our DFT code, r²SCAN single point with band energies (20 atoms, 63 k-points, bands at 4 k-points): 27 s on 4 vCPUs (AMD EPYC).", "Our DFT code, r²SCAN DFPT Γ-point phonons, permittivity and Born charges with their ground state (20 atoms, 48 k-points, further k-points of its own for the field's response): 8 s on one H100 GPU.", "pydefect, finite-size charge corrections, 14 runs: 3 s each on 4 vCPUs (AMD EPYC), summing to 42 s.", "Its runs, timed or not, include those on the perfect crystal, and the semilocal search for the defect's structures."]}}